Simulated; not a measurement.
{"material": "amorphous Al₆₂Si₂₁B₁₇ oxynitride with 47% N", "nominal_atomic_percent": {"Al": 26.96, "B": 7.39, "N": 26.56, "O": 29.95, "Si": 9.13}, "how_its_cells_were_made": "The learned potential PET-MAD-S 1.6 cooled 6 melts of about 100 atoms (starting temperature 3900 to 4200 K) at 110 to 120 K/ps, with its pressure corrected to DFT's, to 45% of their starting temperature, and then to 300 K in a few ps. VASP, in r²SCAN+rVV10 without spin, then relaxed each glass's atoms and volume at 0 K. Springs kept the hot anions from pairing. So fast a quench leaves more disorder than a real glass has, and the composition may really crystallise or unmix.", "caution": "Some of these results are doubtful; see the notes after them.", "cells": 6, "density": {"method": "The volume that VASP's r²SCAN+rVV10 gave after the learned potential's quench.", "known_error": "It was 4% from the measured density (root mean square) in 45 oxide glasses and dense films.", "g_per_cm3": 2.95}, "thermal_conductivity": {"method": "Calculated by the harmonic theory of Allen and Feldman, in r²SCAN+rVV10 without spin, by our plane-wave PAW DFT code. That relaxed each cell's atoms again at its volume, to 0.003 eV/Å, and found its force constants by perturbation theory, at 500 eV and Γ. They were interpolated to 4×4×4 wavevectors, with the long-ranged forces of the Born charges. A mode's diffusivity sums its couplings to the others by the heat flux, and we gave that sum's delta function a Gaussian's standard deviation of 1.7 meV, which is four spacings of the lower half of the modes. The modes have Bose–Einstein statistics, and the structure is frozen at every temperature. Anharmonicity, the long free paths of sound waves, any electrons' heat and a film's interfaces are left out.", "known_error": "It usually reads low, and it failed its check on films. For about 55 bulk oxide glasses at room temperature, it gave a median 0.8 of the measured value, and 0.65 to 1.1 for eight in ten. About a quarter of those were measured as diffusivities, which we multiplied by our own heat capacities. For 19 oxide and nitride films the median was 0.8 too, but that range was 0.5 to 1.6, and it predicted the changes between one laboratory's films no better than assuming none. In–Zn and In–Ga–Zn oxides read 0.45 to 0.75, and no oxide of Hf or Zr could be checked. Other temperatures are nearly unchecked, and the cold values can be much lower still, as Si₃N₄'s was at 100 K.", "numerical_tests": "In tests on three to fourteen oxide cells each, other k-points, a higher cutoff or HSE06 moved the value at 300 K by under 2%. Twice the atoms moved Al₂O₃'s by 2%, and SiO₂'s by −1 ± 8%. VASP's force constants, with our own sum, agreed within 3% in two cells.", "cautions": ["Some of these results are doubtful; see the notes after them."], "at_300_k_w_per_m_k": 1.31, "its_standard_error_over_the_cells": 0.03, "by_cell_at_300_k_w_per_m_k": {"1": 1.34, "2": 1.26, "3": 1.41, "4": 1.34, "5": 1.24, "6": 1.27}, "thermal_diffusivity_at_300_k_mm2_per_s": 0.576, "by_temperature_w_per_m_k": {"100 K": 0.512, "150 K": 0.804, "200 K": 1.03, "250 K": 1.19, "300 K": 1.31, "400 K": 1.47, "500 K": 1.56, "600 K": 1.62}, "notes_on_the_results": {"cautions": ["In cells 1, 2, 3, 4 and 5, halving or doubling the Gaussian changes the value at 100 K by 11 to 17%."]}}, "minimum_thermal_conductivity": {"method": "Cahill and Pohl's formula, for comparison, with the speeds of sound from Voigt's averages of VASP's r²SCAN+rVV10 elastic constants. For those a learned potential proposed how the ions follow a strain.", "known_error": "For about 75 oxides and nitrides, the value at 300 K was a median 1.0 times the measured one, and 0.7 to 1.6 for eight in ten. Such cells' Young's moduli average about a fifth under the measured ones, so the speeds are probably a tenth low.", "longitudinal_and_transverse_speeds_km_per_s": [8.66, 4.83], "at_300_k_w_per_m_k": 1.5, "at_high_temperature_w_per_m_k": 2.1}, "thermodynamics": {"method": "Our harmonic sums over the same r²SCAN+rVV10 modes of our DFT code, at constant volume.", "known_error": "They weren't checked against measurements. They leave out anharmonicity, expansion, the glass transition and the configurational entropy.", "heat_capacity_j_per_g_k": {"100 K": 0.207, "150 K": 0.376, "200 K": 0.53, "250 K": 0.661, "300 K": 0.77, "400 K": 0.927, "500 K": 1.03, "600 K": 1.1}, "vibrational_entropy_at_300_k_j_per_k_and_mole_of_atoms": 11.7, "zero_point_energy_mev_per_atom": 104.0}, "vibrations": {"method": "Our sums over the same harmonic r²SCAN+rVV10 modes and Allen–Feldman diffusivities of our DFT code, with the cells pooled. A participation ratio is 1 where all atoms share a mode's energy equally.", "known_error": "They weren't checked against measurements. In four cells of various glasses, VASP's wavenumbers agreed within about 5 cm⁻¹ (root mean square). So small a cell describes the lowest band poorly, and overstates a localised mode's participation ratio.", "columns": ["per cent of the modes", "their mean diffusivity in mm²/s", "per cent of the conductivity at 300 K", "their mean participation ratio at Γ", "per cent of the infrared intensity at Γ, by the Born charges of every cell"], "by_wavenumber_per_cm": {"0 to 100": [1.5, 1.876, 8.4, 0.2, 0.3], "100 to 200": [9.1, 0.856, 21.9, 0.45, 1.1], "200 to 300": [13.1, 0.694, 23.7, 0.45, 2.8], "300 to 400": [13.4, 0.597, 18.7, 0.46, 5.4], "400 to 500": [11.3, 0.487, 11.2, 0.46, 8.5], "500 to 600": [10.8, 0.4, 7.4, 0.41, 10.3], "600 to 700": [10.1, 0.3, 4.2, 0.37, 12.6], "700 to 800": [8.6, 0.216, 2.1, 0.26, 14.4], "800 to 900": [7.3, 0.204, 1.3, 0.19, 13.1], "900 to 1000": [5.7, 0.183, 0.7, 0.15, 9.1], "1000 to 1100": [3.8, 0.161, 0.3, 0.11, 6.7], "1100 to 1200": [2.1, 0.103, 0.1, 0.05, 4.0], "1200 to 1300": [1.2, 0.101, 0.0, 0.05, 4.0], "1300 to 1400": [1.2, 0.157, 0.0, 0.04, 5.0], "1400 to 1500": [0.6, 0.082, 0.0, 0.03, 1.8], "1500 to 1600": [0.1, 0.046, 0.0, 0.02, 0.3], "1800 to 1900": [0.1, 0.022, 0.0, 0.02, 0.7]}}, "dielectric_response": {"method": "Perturbation theory in r²SCAN+rVV10 by our DFT code, on a shifted 2×2×2 mesh, with the ions' part from the harmonic modes at Γ. One soft mode can dominate that part in a cell, so these are medians over every cell.", "known_error": "These weren't themselves checked against measurements. In 356 oxide cells both constants were a median 2% above those of a method in VASP, whose static constant erred by about 25% against measured oxides. That one was 1.6 to 1.8 times too high for five of nine films with much La or Zr, and only 0.4 to 0.6 of the four highest measured constants, those of Nb₂O₅, SrTa₂O₆, LaLuO₃ and a bismuth borate.", "electronic_dielectric_constant": 3.37, "static_dielectric_constant": 8.97, "mean_born_charges_e": {"Al": 2.77, "B": 1.98, "N": -2.23, "O": -1.95, "Si": 3.15}}, "notes_on_the_results": {"caution": ["In these cells, as last relaxed in r²SCAN+rVV10 by our DFT code, boron has only two neighbours within 2 Å at 2 of 44 sites. The learned potential's fast quench often leaves such atoms, which a real glass needn't have. In r²SCAN+rVV10, cells with them typically have a harmonic mode at 1,800 to 2,100 cm⁻¹, which cells without them lack."]}, "run_times": ["r²SCAN+rVV10 relaxation, perturbation theory with a field and Allen–Feldman sums in our DFT code, 6 runs (99 to 101 atoms): 240 to 348 s each on 16 vCPUs (AMD EPYC)."]}